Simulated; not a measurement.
{"formula": "Sr2ZnGa", "space_group": "P2_1/m", "property": "orbital make-up of the electronic states", "method": {"name": "r²SCAN, with Löwdin's projections of the states", "program": "our DFT code", "known_error": "In our tests on 61 crystals, our DFT code and VASP agreed within 0.05 eV on a centre and 1 point on a share nine times in ten, but another choice of orbitals often changes a share by 10 to 60% of itself, and typically moves a centre by 0.1 eV, or by 0.3 for an early metal's d and 0.7 for a metal's p."}, "notes": ["Our DFT code projects the states on free atoms' orbitals, made orthogonal by Löwdin's method, and our own script averages over energy, so counts and shares are approximate.", "A shell's centre is the mean energy of the middle 80% of its filled states, over all its element's atoms, and its marks are the means around their 10% and 90% points. Its count includes its share of the bonds, so a formally empty shell has one too.", "In our tests against measurement (in arXiv:1505.05245 and arXiv:2007.11150), r²SCAN put the d states of Zn and Cd 1.6 to 3.2 eV too high.", "Energies are from the Fermi level, and states are counted down to −17 eV. A shell may have gaps between its marks, so its centre is a mean and needn't be a level. Weight in a distant band can pull a mark far out, and the centre too.", "Densities of states are of both spins, and are converged to about 5%, except beside narrow peaks and in dips. Those at the Fermi level are averaged over about 0.1 eV, so beside a steep edge they take in its tail.", "The rest of the states lies in shells that aren't named, such as most elements' outer s, or in no orbital, as between the atoms. Most metals' empty p shells aren't projected on, so their neighbours' counts and shares take in part of that weight.", "The empty d shell of Sr is projected on for the shares, and not for the counts.", "The d shell of Sr is wide enough to take in part of the neighbours' states, so its weight at the Fermi level can be too high."], "caution": "The crystal's structure or ground state is in some doubt; see the notes after the results.", "structure": {"cell": {"a": 6.244, "b": 4.601, "c": 9.087, "beta": 107.91}, "sites": [["Sr", "2e", 0.2136, 0.25, 0.4315], ["Sr", "2e", 0.7156, 0.25, 0.9257], ["Zn", "2e", 0.6768, 0.25, 0.2734], ["Ga", "2e", 0.1611, 0.25, 0.7811]], "relaxed_in": "r²SCAN", "starting_structure": "a calculated one from the Alexandria database"}, "values": {"filled_shells": {"Zn 3d": {"electrons_per_atom": 10.0, "centre_eV": -7.35, "lower_mark_eV": -7.5, "upper_mark_eV": -7.2}, "Ga 4s": {"electrons_per_atom": 1.7, "centre_eV": -5.84, "lower_mark_eV": -7.6, "upper_mark_eV": -2.8}, "Ga 4p": {"electrons_per_atom": 3.6, "centre_eV": -1.31, "lower_mark_eV": -3.8, "upper_mark_eV": -0.3}}, "states_at_the_fermi_level_per_eV_per_atom": 0.59, "mean_states_per_eV_per_atom_in_ranges_from_the_fermi_level": {"−1.5 to 0 eV": 0.62, "−0.3 to 0 eV": 0.6, "0 to 0.3 eV": 0.74, "0 to 1.5 eV": 0.74}, "shares_at_the_fermi_level_percent": {"Sr 4d": 49, "Ga 4p": 30, "Ga 4s": 1, "the rest": 21}, "states_at_the_fermi_level_per_eV_per_atom_of_its_element": {"Sr 4d": 0.57, "Zn 3d": 0.006, "Ga 4s": 0.022, "Ga 4p": 0.69}}, "ground_state": {"method": "r²SCAN", "program": "our DFT code", "energy_above_hull_meV_per_atom": 19, "magnetic_order": "none"}, "notes_on_the_results": {"notes": ["Within 1.5 eV of the Fermi level the density of states, per eV and atom and averaged over about 0.1 eV, is highest (0.93) at +0.35 eV. Within 1.5 eV of the Fermi level it is lowest (0.41) at −1.25 eV.", "The remaining notes are on the crystal's structure and ground state.", "Learned potentials relaxed some other structures of this formula and put them higher, and DFT didn't calculate them, so one may still be lower."]}, "run_times": {"this_property": ["Our DFT code, r²SCAN single point with density of states, 2 runs (8 atoms, 192 k-points, 1,232-point k-mesh for the density of states): 35 to 39 s each on 16 vCPUs (AMD EPYC).", "Of these, the runs added for the analysis of the shells (methods run: r²SCAN) used 10 vCPU-minutes.", "Of these, the runs added for the analysis of the Fermi level (methods run: r²SCAN) used 9.3 vCPU-minutes.", "A calculation may also rest on runs that weren't added for it."]}}